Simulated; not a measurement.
{"formula": "Ba6IrO2", "space_group": "C2/c", "property": "surface energy and work function", "of": {"face": "(3 1 0)", "terminations": ["half a plane of Ba, with Ba at 0.63 Å, Ba at 1.43 Å, Ir at 1.52 Å, Ir at 2.33 Å and Ba at 2.51 Å beneath it as cut", "Ba, with Ba at 1.08 Å, O at 1.47 Å, Ba at 1.70 Å, O at 2.25 Å, half a plane of Ba at 2.36 Å and 2 Ba at 3.23 Å beneath it as cut"]}, "method": {"name": "r²SCAN+rVV10 on a slab", "program": "dft", "known_error": "In our r²SCAN tests on four faces of Fe and Ni, work functions were 0.25 to 1.0 eV too low, and Fe's mean surface energy matched measurement; other magnets' are untested."}, "notes": ["The slab was started in the crystal's magnetic order, and no other was tried at the face.", "The surface stress is rough: in our test on one face of a metal, it went from 0.8 to 1.9 N/m with the mesh and the thickness.", "Layers, chains or molecules can stay where the learned potential left them, with forces under the limit, so the outer atoms' moves are unsure.", "The cut isn't flat, but goes round some atoms.", "The cut breaks 1.2 Ba–Ir (3.19 Å) bonds per nm², for the two new faces together.", "The slab's two sides differ, so its energy and stress are their means, and any pair of numbers is in the order of the terminations.", "The slab is bare and stoichiometric. A learned potential (PET-OMat) chose its cut and starting positions, from which r²SCAN+rVV10 relaxed it, with its middle held. A reconstruction may have been missed, and no other thickness was tried.", "The values leave out spin–orbit coupling.", "The remaining notes are on the crystal's structure and ground state.", "r²SCAN+rVV10 can give a metal moments that are too large, or that the real one lacks, and can choose the wrong order."], "caution": "Some of these results are doubtful; see the notes after them.", "structure": {"cell": {"a": 15.711, "b": 13.194, "c": 7.849, "beta": 109.53}, "sites": [["Ba", "8f", 0.1023, 0.0672, 0.4811], ["Ba", "8f", 0.1162, 0.4321, 0.6346], ["Ba", "8f", 0.1175, 0.2553, 0.1134], ["Ir", "4e", 0, 0.4122, 0.25], ["O", "8f", 0.0686, 0.0844, 0.1366]], "relaxed_in": "r²SCAN+rVV10", "starting_structure": "a calculated one from the Alexandria database", "slab": {"atoms": 54, "thickness_A": 13.9, "surface_cell": {"a": 7.85, "b": 21.29, "gamma": 82.9}}}, "values": {"mean_surface_energy_J_per_m2": 0.29, "work_function_eV": [2.45, 2.27], "mean_tensile_surface_stress_averaged_over_directions_N_per_m": 0.1, "outer_atoms_move_out_from_slab_middle_A": [{"Ba": -0.7}, {"Ba": -0.36}]}, "ground_state": {"method": "r²SCAN+rVV10", "program": "dft", "energy_above_hull_meV_per_atom": 83, "magnetic_order": "ferromagnetic", "kind_of_order_is_decided_in_this_method": false}, "notes_on_the_results": {"notes": ["Relaxing moves Ir atoms by up to 2.3 Å, so the values are of a face that has rearranged, and may no longer end as it was cut."]}, "run_times": {"this_property": ["The learned potential PET-OMat, first guess at the structure, which DFT may not use (18 atoms): 8 s on 4 vCPUs (AMD EPYC).", "The learned potential PET-OMat, screening and relaxations of candidate slabs, 3 runs (at most 96 atoms): from 94 s (1 face) to 5.7 min (15 faces) on 16 vCPUs, summing to 9.3 min.", "r²SCAN+rVV10 relaxation in a fixed cell, 2 runs (36 atoms, spin-polarised, cell with vacuum): 4.2 min (15 k-points, 6 steps) and 19 min (20 k-points, 7 steps) on 16 vCPUs (Intel Xeon).", "r²SCAN+rVV10 relaxation in a fixed cell (54 atoms, 10 k-points, spin-polarised, cell with vacuum, 8 steps): 50 s on one H100 GPU.", "r²SCAN+rVV10 single point, 3 runs (spin-polarised): from 3.6 min (18 atoms, 294 k-points) to 18 min (36 atoms, 42 k-points, cell with vacuum) on 16 vCPUs, summing to 31 min.", "r²SCAN+rVV10 single point (54 atoms, 21 k-points, spin-polarised, cell with vacuum): 15 min on 32 vCPUs (AMD EPYC).", "r²SCAN+rVV10 single point (18 atoms, 315 k-points, spin-polarised): 14 s on one H100 GPU.", "r²SCAN+rVV10 single point (18 atoms, 315 k-points, spin-polarised): 6.7 min on 16 vCPUs (AMD EPYC).", "Together these used 27 vCPU-hours and 64 s of an H100.", "These runs were for 3 cuts of its faces together."]}}